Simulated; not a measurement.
{"film": "amorphous In–Ga–Zn oxide (In:Ga:Zn = 2:1:3)", "defect": "one added H", "series": "Added H atoms in amorphous In–Ga–Zn oxide (In:Ga:Zn = 2:1:3), from site to site", "method": "Plane-wave PAW DFT in our DFT code, at the one k-point (¼, ¼, ¼) and at the film's own fixed lattice. r²SCAN found the structures, with the middle of a smooth cutoff at 330 eV in the searches and then at 540 eV. HSE06, DD-PBE0 and HISS are single points at those structures, at 510 eV. DD-PBE0 has 1/ε∞ = 0.26 of exact exchange, by the film's calculated ε∞, and HISS is a double range-separated hybrid. An even number of electrons was relaxed without spin, and then tested for a lower magnetic state in r²SCAN, but in the hybrids only at saddles with a narrow gap. \"HSE06, relaxed\" is no single point, but has each structure converged again in HSE06. At each charge DFT relaxed starting structures about the site, and for a full shell that stayed there a learned potential proposed more. The lowest form at the site was taken, which needn't be the lowest in the cell. Where hops were searched, it then settled, step by step, into any lower minimum that it reaches with its electrons kept, either over less than 0.2 eV or, if that minimum is no hop away, by a way no higher than its lowest hop. Values are for the settled form unless they say otherwise. H was searched throughout one sphere, of radius 3.5 Å about an O, so its forms lie at different places. At +1 it's a hydroxyl. At −1 it was searched as H⁻ on metal, and separately as a hydroxyl beside two electrons that metals trap within 4.2 Å of the H, and a level takes the lower of those in each method unless it says otherwise. That second search mostly began by drawing two metals together as the O between them made way. It had no learned potential, hops or settling, so how fast its form arises is unknown, and charge 0 wasn't started from it. A hop moves an O or H by over 1.5 Å to another site, or changes what an H is bonded to. It keeps any trapped electrons at every minimum and saddle on its way, and in r²SCAN has a barrier back of at least 0.15 eV. Its barrier is r²SCAN's highest saddle over the start, with no zero-point energy or correction for images. Where it has several, those within 0.1 eV of that one were tested too, and some lower ones, as where its prefactor is large. Its rate adds the waiting time over any of them that lengthens the wait by a quarter or more in some method. An untested one may still be the slowest. A rate is along that one way, and counts no time in any minimum but the start. A hop's end may fall further. A single hop may be undone, so these aren't the activation energies of diffusion. Climbing-image nudged elastic bands (NEBs) ran towards the likeliest neighbouring minima. A saddle was sought at each hump, and any that converged was relaxed down both sides, until saddles, or NEBs with no hump, joined the two ends, or a few rounds had run. The lowest hops found are given, with each sort of end in turn. Rates are from harmonic transition-state theory with quantum modes and no thermal expansion, times Skodje and Truhlar's tunnelling factor for a parabolic barrier. A prefactor is one saddle's rate divided by exp(−barrier/kT), so it includes the zero-point energy, which the barrier leaves out. Every method's rate has r²SCAN's prefactor, in which any other mode within 15 cm⁻¹ of zero counts as 15. The modes are the whole cell's, at the lower cutoff. Structures and charges are r²SCAN's. In, Ga and Zn count as bonded to O within 2.65, 2.35 and 2.5 Å, and to H within 2.45, 2.2 and 2.25. A bond to O is broken or made if it passes that by 0.15 Å on both sides. Coordinates are in Å from the O, the vacant site, the H or the middle of two H.", "film's_making": "The film is modelled by 7 cubic, periodic and stoichiometric cells of 162 atoms, with no surface and no hydrogen of their own. A learned potential cooled each from a melt, at 10 K/ps from 1,900 to 700 K, at no pressure. 3 more of this film's cells were dropped for beginning to crystallise. r²SCAN relaxed the cells to zero pressure, though a cube keeps a shear stress of about 1 GPa, and aged them: it put a vacancy (neutral, and +2) or a proton at each O, or a hydride beside each metal atom, relaxed, undid that and relaxed again, and kept any form that was over 0.04 eV lower with no O–O or metal–metal bond. A wider search can still find lower ones. A sputtered or ALD film isn't made so, and its structure may differ.", "known_errors": "At 34 sites r²SCAN's search was repeated with twice the effort and another seed. Of their 50 lowest barriers, 37 stayed within 0.05 eV. The rest moved by a median of 24%, and three several-fold, mostly as the defect began in another form. At the full cutoff and with opposite finite differences, 12 hops' r²SCAN prefactors moved by 0.08 of a decade (root mean square; 20%), but the harmonic approximation itself wasn't tested. Converged again in cells eight times as large, in r²SCAN at the lower cutoff, 61 barriers moved by 0.10 eV (root mean square; 12% of their mean), and most where the defect rearranges the film widely. Nine more had saddles whose filled level lay over r²SCAN's conduction edge or within 0.3 eV of it, and at least four of those ionised. Even with their electrons kept at the defect, the nine fell by 25% on average (17% in HSE06 at those structures), and two by over 75%. At the same structures, 31 r²SCAN barriers differed in VASP by 0.05 eV (root mean square; 6%). Against the RPA at the same structures, 36 barriers of defects with H were on average 12% lower in r²SCAN, and 7 to 8% in HSE06 and DD-PBE0, while HISS's scattered by 12%. For 24 of bare vacancies, the root mean square difference was 5% in HSE06 and DD-PBE0, 10% in r²SCAN and 14% in HISS. ", "lab_check": "We found no measurement of single hops in a film, or of H⁻'s, so only H⁺'s long-range diffusion was tested. For H⁺ in crystalline In₂O₃, HSE06's diffusivity at 450 °C was 6 times the measured one, within our bar of 30 times, but its activation energy was 44% (0.21 eV) too high, which misses our bar of 25%. In amorphous InGaZnO₄, HSE06's diffusivity (a geometric mean of eight cells) was off from four measured ones by a factor of 12 (from the logarithms' root mean square), within the bar of 30, being about 12 times too low at 100 °C and 19 times too high at 400. Its activation energy was 54% (0.44 eV) over the slope through those four, which misses the bar of 25%, and the other methods' were 46 to 68% over. The search was widened after the first comparison, in which HSE06 had a factor of 14 and 61%. The four are from one study, by way of a later paper's figure, of films rich in H whose ratio we took to be 1:1:1, and don't lie on one line: deuterium's slope up to 200 °C is 0.89 eV, and H's from 300 °C is 1.29. In crystalline ZnO, where we set no bar as measured slopes disagree, HSE06's diffusivity at 300 °C was about 85 times two measured ones, which traps may lower. Models of films' anneals and transistors' drift that were built on like calculations have missed their tests against measurements.", "cell": {"atoms": "In24 Ga12 Zn36 O90", "side_Å": 12.71, "film's_density_g/cm³": 6.06}, "site": "cell 5, site 106, an O that was chosen at random, apart from its cell's others", "charges": [{"charge": "+1", "start": {"hydrogen_is": "a hydroxyl", "hydrogen": [{"nearest_O_Å": 0.973, "next_O_Å": 1.88, "between_those_O_Å": 2.79, "nearest_O's_metals": "Zn at 1.93 Å (5 O), In at 2.10 Å (6 O)", "Bader_charge_e": 0.62}]}, "search": "19 relaxations at neighbouring places, 46 NEBs and 58 saddles", "hops": [{"hop": "the proton moves to another O", "saddles_on_the_way": 2, "H_moves_Å": [0.92], "film's_change": {"furthest_move": "O by 1.22 Å", "move_over_0.5_Å": "2 O and 1 Ga", "bonds_broken": "3 Ga–O", "bonds_made": "1 Ga–O"}, "saddle": {"its_unstable_mode_moves_most": "H", "hydrogen": [{"nearest_O_Å": 0.972, "next_O_Å": 2.11, "between_those_O_Å": 2.78, "nearest_O's_metals": "Ga at 2.04 Å (4 O), In at 2.24 Å (6 O), Zn at 2.27 Å (5 O)", "Bader_charge_e": 0.58}], "atoms_within_3.5_Å_of_the_moving_H_xyz": "H 0.00 0.00 0.00; O 0.81 -0.04 0.53; O -1.79 -1.01 0.46; Ga 0.88 -2.02 0.05; O -0.09 -1.71 -1.47; Zn 0.47 2.18 0.81; In -2.11 -0.84 -1.58; Ga -2.13 0.07 1.87; O -1.13 1.60 2.19; In 2.93 0.15 -0.17; O 2.37 2.22 -0.27; O -2.33 1.12 -2.05; O 2.71 -1.94 -0.19; O 0.18 -3.13 1.31; O -0.08 3.36 -0.64", "imaginary_wavenumber_cm⁻¹": 226}, "end": {"hydrogen_is": "a hydroxyl", "hydrogen": [{"nearest_O_Å": 1.006, "next_O_Å": 1.58, "between_those_O_Å": 2.58, "nearest_O's_metals": "Ga at 1.83 Å (4 O), In at 2.11 Å (5 O)", "Bader_charge_e": 0.62}]}, "end_over_the_start_eV": {"r²SCAN": 0.05, "HSE06": -0.04, "DD-PBE0": -0.05, "HISS": -0.18, "HSE06, relaxed": -0.08}, "barrier_eV": {"r²SCAN": 0.46, "HSE06": 0.45, "DD-PBE0": 0.45, "HISS": 0.43, "HSE06, relaxed": 0.45}, "barrier's_range_across_methods": {"eV": 0.03, "percent_of_their_mean": 7}, "zero-point_change_eV": -0.02, "other_saddles_that_slow_it": [{"over_r²SCAN's_highest_eV": {"r²SCAN": -0.01, "HSE06": -0.01, "DD-PBE0": -0.01, "HISS": 0.02}, "imaginary_wavenumber_cm⁻¹": 89, "zero-point_change_eV": 0.0, "prefactor_THz": {"100 °C": 3.4, "250 °C": 3.6, "400 °C": 3.8}}], "rates": {"100 °C": {"prefactor_THz": 17.0, "log10_of_the_rate_per_second": {"r²SCAN": 6.3, "HSE06": 6.4, "DD-PBE0": 6.5, "HISS": 6.4, "HSE06, relaxed": 6.5}, "range_in_decades": 0.2, "H's_rate_over_D's": 1.0}, "250 °C": {"prefactor_THz": 17.0, "log10_of_the_rate_per_second": {"r²SCAN": 8.1, "HSE06": 8.2, "DD-PBE0": 8.2, "HISS": 8.2, "HSE06, relaxed": 8.2}, "range_in_decades": 0.1, "H's_rate_over_D's": 1.0}, "400 °C": {"prefactor_THz": 18.0, "log10_of_the_rate_per_second": {"r²SCAN": 9.1, "HSE06": 9.2, "DD-PBE0": 9.2, "HISS": 9.2, "HSE06, relaxed": 9.2}, "range_in_decades": 0.1, "H's_rate_over_D's": 1.0}}, "notes": ["Its rates, and H's over D's (in r²SCAN), count the other saddle given too, while the barrier and the prefactor beside them are those of r²SCAN's highest alone. A height over it is from single points at both saddles, as the search left them, with spin tested only at a narrow gap. Relaxed HSE06 takes HSE06's."]}, {"hop": "the proton moves to another O", "saddles_on_the_way": 2, "H_moves_Å": [2.48], "film's_change": {"furthest_move": "Ga by 1.45 Å", "move_over_0.5_Å": "1 Ga and 1 O", "bonds_broken": "1 In–O and 2 Ga–O", "bonds_made": "1 Ga–O"}, "saddle": {"its_unstable_mode_moves_most": "H", "hydrogen": [{"nearest_O_Å": 1.206, "next_O_Å": 1.29, "between_those_O_Å": 2.49, "nearest_O's_metals": "Ga at 1.89 Å (5 O), In at 2.14 Å (5 O), Zn at 2.28 Å (4 O)", "Bader_charge_e": 0.61}], "atoms_within_3.5_Å_of_the_moving_H_xyz": "H 0.00 0.00 0.00; O 0.01 0.65 -1.02; O 0.10 -0.51 1.18; Ga 1.13 2.09 -0.50; Zn -0.21 1.24 2.08; O 1.88 1.46 1.07; In 2.27 -0.67 1.11; Zn -1.93 1.77 -0.60; O -0.67 2.55 0.63; O -0.80 -2.57 -0.36; In 0.74 -0.64 -2.56; Ga -0.17 -2.46 1.36; O 2.29 -1.16 -1.20; O -3.06 0.28 -0.70; In -2.72 -1.69 -0.36; O -2.21 -1.91 1.72; O 1.74 -2.67 1.26", "imaginary_wavenumber_cm⁻¹": 973}, "end": {"hydrogen_is": "a hydroxyl", "hydrogen": [{"nearest_O_Å": 0.986, "next_O_Å": 2.1, "between_those_O_Å": 3.06, "nearest_O's_metals": "Ga at 1.91 Å (5 O), In at 2.18 Å (5 O), Zn at 2.46 Å (4 O)", "Bader_charge_e": 0.6}]}, "end_over_the_start_eV": {"r²SCAN": 0.81, "HSE06": 0.72, "DD-PBE0": 0.71, "HISS": 0.6, "HSE06, relaxed": 0.69}, "barrier_eV": {"r²SCAN": 0.99, "HSE06": 0.89, "DD-PBE0": 0.89, "HISS": 0.83, "HSE06, relaxed": 0.87}, "barrier's_range_across_methods": {"eV": 0.16, "percent_of_their_mean": 18}, "zero-point_change_eV": -0.08, "rates": {"100 °C": {"prefactor_THz": 160.0, "log10_of_the_rate_per_second": {"r²SCAN": 0.8, "HSE06": 2.2, "DD-PBE0": 2.2, "HISS": 3.1, "HSE06, relaxed": 2.4}, "range_in_decades": 2.2, "H's_rate_over_D's": 4.3}, "250 °C": {"prefactor_THz": 59.0, "log10_of_the_rate_per_second": {"r²SCAN": 4.2, "HSE06": 5.2, "DD-PBE0": 5.2, "HISS": 5.8, "HSE06, relaxed": 5.4}, "range_in_decades": 1.6, "H's_rate_over_D's": 2.9}, "400 °C": {"prefactor_THz": 34.0, "log10_of_the_rate_per_second": {"r²SCAN": 6.1, "HSE06": 6.9, "DD-PBE0": 6.9, "HISS": 7.4, "HSE06, relaxed": 7.0}, "range_in_decades": 1.2, "H's_rate_over_D's": 2.3}}}, {"hop": "the proton moves to another O", "saddles_on_the_way": 3, "H_moves_Å": [2.5], "film's_change": {"furthest_move": "Ga by 1.26 Å", "move_over_0.5_Å": "1 Ga, 3 O and 1 Zn", "bonds_broken": "3 Ga–O and 1 Zn–O", "bonds_made": "1 Ga–O and 1 Zn–O"}, "saddle": {"its_unstable_mode_moves_most": "H", "hydrogen": [{"nearest_O_Å": 1.223, "next_O_Å": 1.25, "between_those_O_Å": 2.47, "nearest_O's_metals": "Zn at 1.86 Å (3 O), Zn at 2.02 Å (5 O)", "Bader_charge_e": 0.61}], "atoms_within_3.5_Å_of_the_moving_H_xyz": "H 0.00 0.00 0.00; O 0.27 0.02 1.19; O -0.30 0.16 -1.21; Zn -1.25 1.34 1.41; Ga -0.48 -1.57 -1.98; O 2.50 0.60 -0.31; Zn 0.14 -1.57 2.15; Ga 1.70 2.02 0.65; O 0.04 2.71 0.44; O -2.45 -0.34 1.29; Zn -0.91 2.28 -1.36; In 1.64 0.41 -2.28; O -2.48 1.98 -0.11; Zn 2.84 -0.35 1.38; O 1.35 -1.68 -2.39; O -1.15 -2.90 -0.90; Ga -3.37 0.35 -0.12", "imaginary_wavenumber_cm⁻¹": 965}, "end": {"hydrogen_is": "a hydroxyl", "hydrogen": [{"nearest_O_Å": 0.996, "next_O_Å": 1.79, "between_those_O_Å": 2.76, "nearest_O's_metals": "Zn at 1.87 Å (3 O), Zn at 2.09 Å (5 O)", "Bader_charge_e": 0.62}]}, "end_over_the_start_eV": {"r²SCAN": 0.9, "HSE06": 0.86, "DD-PBE0": 0.86, "HISS": 0.87, "HSE06, relaxed": 0.85}, "barrier_eV": {"r²SCAN": 1.07, "HSE06": 1.07, "DD-PBE0": 1.08, "HISS": 1.17, "HSE06, relaxed": 1.06}, "barrier's_range_across_methods": {"eV": 0.11, "percent_of_their_mean": 10}, "zero-point_change_eV": -0.12, "rates": {"100 °C": {"prefactor_THz": 910.0, "log10_of_the_rate_per_second": {"r²SCAN": 0.6, "HSE06": 0.5, "DD-PBE0": 0.3, "HISS": -0.9, "HSE06, relaxed": 0.6}, "range_in_decades": 1.5, "H's_rate_over_D's": 3.4}, "250 °C": {"prefactor_THz": 310.0, "log10_of_the_rate_per_second": {"r²SCAN": 4.2, "HSE06": 4.2, "DD-PBE0": 4.1, "HISS": 3.2, "HSE06, relaxed": 4.2}, "range_in_decades": 1.1, "H's_rate_over_D's": 2.6}, "400 °C": {"prefactor_THz": 170.0, "log10_of_the_rate_per_second": {"r²SCAN": 6.3, "HSE06": 6.2, "DD-PBE0": 6.1, "HISS": 5.4, "HSE06, relaxed": 6.3}, "range_in_decades": 0.8, "H's_rate_over_D's": 2.2}}}]}, {"charge": "−1", "start": {"hydrogen_is": "H on metal", "hydrogen": [{"nearest_O_Å": 2.503, "its_metals": "In at 1.84 Å (4 O), Ga at 1.89 Å (5 O)", "Bader_charge_e": -0.45}]}, "search": "22 relaxations at neighbouring places, 14 NEBs and 19 saddles", "ionising": "It can give electrons to the conduction band, as it becomes a hydroxyl. In r²SCAN the lowest such way found has its top 0.99 eV over the start. That is only an upper bound, and has no rate, since the band lies well over its true edge at this k-point. That way is lower than any hop that was found at this charge, so in r²SCAN it would probably ionise first.", "hops": [{"hop": "H moves among the metals", "saddles_on_the_way": 1, "H_moves_Å": [2.04], "film's_change": {"furthest_move": "O by 1.43 Å", "move_over_0.5_Å": "1 O, 1 Zn and 1 In", "bonds_broken": "1 In–O and 1 Zn–O", "bonds_made": "1 In–O"}, "saddle": {"its_unstable_mode_moves_most": "H", "hydrogen": [{"nearest_O_Å": 2.576, "its_metals": "Zn at 1.90 Å (4 O), In at 2.22 Å (5 O)", "Bader_charge_e": -0.49}], "atoms_within_3.5_Å_of_the_moving_H_xyz": "H 0.00 0.00 0.00; Zn -0.06 0.90 1.67; In 0.95 -0.28 -1.99; Zn -1.33 1.87 -0.79; O 0.47 1.87 -1.71; O -0.42 -2.58 0.30; O -2.58 0.44 -0.38; In -2.27 -1.51 0.11; O 0.65 -0.74 2.54; O -0.33 2.63 0.81; Ga 1.48 2.38 -0.28; O 2.59 -0.90 -0.73; O 2.10 1.50 1.28; In 2.64 -0.55 1.60; Ga 0.44 -2.52 1.90; O -0.78 -0.07 -3.17", "imaginary_wavenumber_cm⁻¹": 103}, "end": {"hydrogen_is": "H on metal", "hydrogen": [{"nearest_O_Å": 2.367, "its_metals": "Zn at 1.63 Å (3 O), In at 2.23 Å (5 O)", "Bader_charge_e": -0.45}]}, "end_over_the_start_eV": {"r²SCAN": 0.87, "HSE06": 0.91, "DD-PBE0": 0.91, "HISS": 0.88, "HSE06, relaxed": 0.9}, "barrier_eV": {"r²SCAN": 1.03, "HSE06": 1.08, "DD-PBE0": 1.09, "HISS": 1.17, "HSE06, relaxed": 1.08}, "barrier's_range_across_methods": {"eV": 0.14, "percent_of_their_mean": 13}, "zero-point_change_eV": -0.05, "rates": {"100 °C": {"prefactor_THz": 130.0, "log10_of_the_rate_per_second": {"r²SCAN": 0.1, "HSE06": -0.5, "DD-PBE0": -0.6, "HISS": -1.7, "HSE06, relaxed": -0.5}, "range_in_decades": 1.9, "H's_rate_over_D's": 1.4}, "250 °C": {"prefactor_THz": 100.0, "log10_of_the_rate_per_second": {"r²SCAN": 4.0, "HSE06": 3.6, "DD-PBE0": 3.5, "HISS": 2.7, "HSE06, relaxed": 3.6}, "range_in_decades": 1.3, "H's_rate_over_D's": 1.2}, "400 °C": {"prefactor_THz": 91.0, "log10_of_the_rate_per_second": {"r²SCAN": 6.2, "HSE06": 5.8, "DD-PBE0": 5.8, "HISS": 5.2, "HSE06, relaxed": 5.9}, "range_in_decades": 1.0, "H's_rate_over_D's": 1.2}}}, {"hop": "from H on metal to a hydroxyl", "saddles_on_the_way": 1, "H_moves_Å": [2.01], "film's_change": {"furthest_move": "In by 0.47 Å", "bonds_broken": "1 In–O"}, "saddle": {"its_unstable_mode_moves_most": "H", "hydrogen": [{"nearest_O_Å": 1.477, "its_metals": "In at 1.74 Å (3 O)", "Bader_charge_e": -0.01}], "atoms_within_3.5_Å_of_the_moving_H_xyz": "H 0.00 0.00 0.00; O 1.22 -0.78 0.32; In -0.84 -0.17 -1.52; Zn 2.51 0.69 0.04; In 1.02 -0.34 2.45; O 0.41 1.72 2.04; Ga -0.22 2.66 0.48; O 1.51 2.23 -0.61; In 1.25 -2.81 -0.08; O -2.00 -2.13 0.99; O 0.85 -0.16 -2.96; O -1.19 -2.28 -1.91; Zn 1.62 1.66 -2.49; O -1.35 3.06 -0.95", "imaginary_wavenumber_cm⁻¹": 1080}, "end": {"hydrogen_is": "a hydroxyl", "hydrogen": [{"nearest_O_Å": 0.994, "next_O_Å": 2.92, "between_those_O_Å": 3.19, "nearest_O's_metals": "Zn at 2.06 Å (4 O), In at 2.12 Å (4 O), In at 2.31 Å (6 O)", "Bader_charge_e": 0.47}], "trapped_electrons": {"of_the_highest_filled_level": "In with 3 O has 27% (and gains 0.94 e)"}}, "end_over_the_start_eV": {"r²SCAN": 0.86, "HSE06": 0.85, "DD-PBE0": 0.87, "HISS": 1.08, "HSE06, relaxed": 0.82}, "barrier_eV": {"r²SCAN": 1.49, "HSE06": 1.53, "DD-PBE0": 1.54, "HISS": 1.7, "HSE06, relaxed": 1.52}, "barrier's_range_across_methods": {"eV": 0.21, "percent_of_their_mean": 13}, "zero-point_change_eV": -0.05, "rates": {"100 °C": {"prefactor_THz": 270.0, "log10_of_the_rate_per_second": {"r²SCAN": -5.8, "HSE06": -6.2, "DD-PBE0": -6.4, "HISS": -8.5, "HSE06, relaxed": -6.1}, "range_in_decades": 2.8, "H's_rate_over_D's": 2.5}, "250 °C": {"prefactor_THz": 150.0, "log10_of_the_rate_per_second": {"r²SCAN": -0.2, "HSE06": -0.5, "DD-PBE0": -0.7, "HISS": -2.2, "HSE06, relaxed": -0.5}, "range_in_decades": 2.0, "H's_rate_over_D's": 1.8}, "400 °C": {"prefactor_THz": 120.0, "log10_of_the_rate_per_second": {"r²SCAN": 2.9, "HSE06": 2.6, "DD-PBE0": 2.5, "HISS": 1.3, "HSE06, relaxed": 2.7}, "range_in_decades": 1.5, "H's_rate_over_D's": 1.6}}, "notes": ["At the end, in r²SCAN, the highest filled level lies over the conduction edge or within 0.3 eV of it, so in a larger cell the band may take its electrons."]}]}], "note_on_the_runs": "A run of rough relaxations has up to four, with the time of all and the steps of the longest.", "run_times": ["rough r²SCAN relaxations of a search, in our DFT code, 11 runs (163 atoms): 59 to 396 s each on 8 vCPUs (AMD EPYC).", "rough r²SCAN bands, with their saddles and descents, in our DFT code, 60 runs (163 atoms): 76 to 2,572 s each on 8 vCPUs (AMD EPYC, Intel Xeon).", "rough r²SCAN relaxations of a search, in our DFT code, 2 runs (163 atoms): 198 to 861 s each on 4 vCPUs (AMD EPYC, Intel Xeon).", "r²SCAN saddle search and single point, in our DFT code, 6 runs (163 atoms): 193 to 794 s each on 8 vCPUs (AMD EPYC, Intel Xeon).", "single points in HSE06, DD-PBE0, HISS, with the search for lower states, in our DFT code, 10 runs (163 atoms): 42 to 61 s each on one H100.", "HSE06 saddle search and single point, in our DFT code, 5 runs (163 atoms): 32 to 34 s each on one H100.", "r²SCAN relaxation and single point, in our DFT code, 5 runs (163 atoms): 225 to 725 s each on 8 vCPUs (Intel Xeon).", "HSE06 relaxation and single point, in our DFT code, 4 runs (163 atoms): 23 to 30 s each on one H100.", "the whole cell's rough r²SCAN force constants, by finite differences, in our DFT code, 5 runs (163 atoms): 173 to 261 s each on one H100.", "the whole cell's rough r²SCAN force constants, by finite differences, in our DFT code, 3 runs (163 atoms): 9,220 to 13,552 s each on 4 vCPUs (AMD EPYC).", "HSE06 relaxation and single point, in our DFT code (163 atoms): 526 s on 16 vCPUs (AMD EPYC).", "single points in r²SCAN, HSE06, DD-PBE0, HISS, with the search for lower states, in our DFT code, 2 runs (163 atoms): 40 to 43 s each on one H100."]}